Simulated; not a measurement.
{"formula": "ZnV2O6", "space_group": "Pbcn", "property": "point defect", "of": {"defect": "Al on Zn's site"}, "method": {"name": "r²SCAN supercell at one k-point, searched from several starting structures in PBEsol, relaxed in VASP, given its energies by single points in our DFT code, corrected for its size, and set against HSE06's band edges", "program": "VASP 6.6.1 for the supercells' structures, with our DFT code for their energies, our DFT code for the band edges and the permittivity, and pydefect 0.10.1 for the correction", "known_error": "Twenty donors' levels were 0.15 eV from measured ones on average, but the seven deeper than 0.1 eV were 0.4 off and the worst 1.4; formation energies were 0.5 eV off for Schottky and Frenkel pairs, nearly all in halides, and a like calculation of neutral oxygen vacancies was 0.8 eV off. All those tests but the oxygen vacancies' had VASP's energies for the supercells, and not our DFT code's. The cells weren't relaxed again in our DFT code, which would usually change the energies only slightly. A capture's relaxation and emission peak are more sensitive to that."}, "notes": ["Charges from +1 to −1 were calculated, in a supercell of 144 atoms whose images lie 11.1 Å apart. There, at one mean-value k-point, away from Γ, VASP relaxed ten defect structures with PBEsol, and then, with r²SCAN, the best at each charge that the defect held. A relaxation stops, often at its first step in the second functional, once it is predicted to gain under 4 meV more in the first or 8 meV in the second, and that gain is counted. One that runs out of steps may have up to 50 meV left. The size correction (after Kumagai and Oba) uses a static permittivity of 22 to 34 by axis.", "Only the nearest neighbours are listed, so longer bonds may be left out. In such a compound of V, HSE06's gap may be too wide as well as too narrow, and the levels' depths err with it. The edges' error also passes into the formation energies of charged states, and of those with a shallow or localised carrier.", "The remaining notes are on the crystal's structure and ground state.", "In our tests on thirteen oxides of pentavalent V, the gap in r²SCAN was from 13% narrower than the measured one to 30% wider, and more often wider."], "caution": "Some of these results are doubtful; see the notes after them.", "values": {"host_band_gap_eV": 3.51, "stable_charges": [1, 0], "further_charges_may_be_stable": true, "transition_levels": [{"charges": "+1/0", "above_valence_band_eV": 3.0, "below_conduction_band_eV": 0.51, "kind": "electron localised at the defect"}], "formation_energy_with_fermi_level_at_valence_band_top_eV": {"+1": -2.01, "0": 0.98}, "formation_energy_with_fermi_level_in_mid_gap_eV": -0.26, "growth_for_these_energies": {"favours_the_defect": "most", "chemical_potentials_from_elements_at_0_K_eV": {"Al": -6.37, "Zn": -2.27}, "in_equilibrium_with": ["the phases into which the crystal would decompose, in its place", "solid Zn₂V₂O₇ from the Materials Project", "solid V₂O₅ from our own calculations", "solid V₆O₁₃ from the Materials Project", "solid AlVO₄ from the Materials Project"]}, "unpaired_electrons": {"+1": 0, "0": 1}, "capture_of_a_carrier": {"charge_before": 0, "captures": "hole", "zero_phonon_line_eV": 3.0, "relaxation_energy_eV": 0.59, "mean_phonon_energy_meV": 77, "huang_rhys_factor": 7.7, "classical_barrier_to_nonradiative_capture_eV": 2.43, "emission_peak_if_radiative_eV": 2.4, "emission_width_at_300_K_eV": 0.53}}, "structure": {"cell": {"a": 13.515, "b": 5.589, "c": 4.778}, "sites": [["Zn", "4c", 0, 0.188, 0.25], ["V", "8d", 0.1627, 0.3158, 0.7464], ["O", "8d", 0.0837, 0.1247, 0.5988], ["O", "8d", 0.0984, 0.3997, 0.0516], ["O", "8d", 0.2467, 0.3644, 0.4046]], "relaxed_in": "r²SCAN", "starting_structure": "a calculated one from the Materials Cloud three-dimensional crystals database, as copied in the data set Massive Atomic Diversity"}, "ground_state": {"method": "r²SCAN", "program": "our DFT code", "energy_above_hull_meV_per_atom": 11, "magnetic_order": "none"}, "notes_on_the_results": {"notes": ["Aligned by the mean electrostatic potential, HSE06's valence-band top lies 0.64 eV below r²SCAN's, and its conduction-band bottom 0.45 eV above r²SCAN's, whose gap is 2.41 eV with the supercell's settings. Unless it is said below, a deep level stays put while those edges move, so its depth changes by that edge's shift.", "The formation energies and levels are from single points in our DFT code with r²SCAN, at the same k-point, on the structures that VASP relaxed: the perfect cell's and the defect's at a charge of +1, and also as the trapped electron distorts it. The elements' energies are our DFT code's too, as the chemical potentials are. The structures, the spins, the orbitals that decide which states count and the relaxation that follows a capture are VASP's. So are r²SCAN's own gap and band edges above, and the energy by which the perfect crystal traps a carrier, which therefore compares only roughly with the energies here.", "At the level (+1/0) the electron is localised on a single V (one with 6 O neighbours). Its energy is taken from the orbital that it fills, in the distorted cell with that orbital empty, since r²SCAN would spread it out, and moves with the conduction-band bottom from r²SCAN to HSE06. It isn't known whether the defect can turn negative, since no starting structure put a second electron into the first one's distortion.", "At a charge of +1, it has 6 O at 1.90 to 2.00 Å, where Zn had 6 O at 2.02 to 2.20 Å. At a charge of 0 the defect has the localised electron. 74% of its orbital is on one V. The V's 6 bonds to O, of 1.68 to 2.20 Å, change by between −0.02 and +0.11 Å.", "These energies put the crystal 11 meV per atom above its competing phases of other formulas, which is within the functional's error, so it is taken as level with them, which narrows the chemical potentials' range or fixes them.", "At a charge of 0 the defect can capture a hole from the valence-band top, which frees 3.00 eV. The atoms then move, by 1.6 amu^½ Å in mass-weighted distance, and give 0.59 eV to phonons, so the emission peaks at 2.40 eV. Of that relaxation, 0.18 eV is the correction for the cell's size, mostly for the ions' polarisation beyond it. The motion and its forces are only those within the cell. By the forces that set off that motion, the phonons' mean energy is 77 meV, and so the Huang–Rhys factor is 7.7. That makes the band 0.50 eV wide at half its height in the cold, and 0.53 eV at 300 K. The two states' parabolas cross 2.4 eV up, which is the classical barrier to capture without light. Any error in HSE06's gap passes into these energies. Stiff modes rule the phonons' mean energy, so the Huang–Rhys factor is a lower bound. The hole is taken from its band's edge, though by this method it first traps itself in this crystal, by 0.33 eV, which would lower the zero-phonon line by as much. In our tests in GaN, this method's emission peaks were 0.15 to 0.9 eV too low.", "At a charge of −1 the extra electrons spread widely from each of the search's usual starting structures that settled in PBEsol, whose conduction band lies too low. A DX centre isn't ruled out.", "By this method an electron also traps itself in the perfect crystal, by 0.35 eV, so no more than the rest of its depth binds it to the defect.", "O₂ is taken as no richer than at 1000 K and 1 bar, and all else is at 0 K. With the Fermi level less than 2.01 eV above the valence-band top its energy is below zero, so it would form until it had pushed the Fermi level back.", "The remaining notes are on the crystal's structure and ground state.", "Another structure of this formula, one from the Materials Project in space group C2/m, lies 6 meV per atom below the crystal."]}, "run_times": {"this_property": ["Our DFT code, r²SCAN single point, 4 runs: from 17 s (36 atoms, 24 k-points) to 3.2 min (144 atoms, 1 k-point, charged cell) on 4 vCPUs, summing to 8.2 min.", "Our DFT code, HSE06 single point with band energies (36 atoms, 24 k-points, bands at 6 k-points): 4.4 min on 16 vCPUs (AMD EPYC).", "Our DFT code, r²SCAN single point with band energies (36 atoms, 64 k-points, bands at 4 k-points): 8 s on 16 vCPUs (AMD EPYC).", "Our DFT code, r²SCAN single point with band energies (36 atoms, 64 k-points, bands at 14 k-points): 96 s on 4 vCPUs (Intel Xeon).", "Our DFT code, r²SCAN DFPT Γ-point phonons, permittivity and Born charges with their ground state (36 atoms, 40 k-points, further k-points of its own for the field's response): 1.8 min on 16 vCPUs (AMD EPYC).", "pydefect, finite-size charge corrections, 17 runs: 2 to 7 s each on 4 vCPUs, summing to 61 s.", "Its runs, timed or not, include those on the perfect crystal, and any on an element, but not those behind its hull of competing phases."]}}